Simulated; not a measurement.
{"formula": "Rb3UTe4", "space_group": "P2/c", "property": "Bader charges", "method": {"name": "r²SCAN+rVV10, with Bader's analysis of the density", "program": "our DFT code", "known_error": "In our tests on over 100 crystals, our DFT code's and VASP's mean charges of an element differed by 0.01 e in the median, and by about 0.3 e at most, in perchlorates, where our DFT code's match a calculation with all the electrons."}, "notes": ["Sites are numbered by element in the order of the structure's list, and are given only where an element's atoms differ by 0.05 e or more.", "A Bader charge is not an oxidation state: in a salt it's usually smaller, and in an alloy it also counts how the atoms share the space.", "Our own script averages the atoms' charges, and gives any maximum of the density on a bond between two like atoms of a non-metal or metalloid to those atoms.", "The values leave out spin–orbit coupling.", "The remaining notes are on the crystal's structure and ground state.", "A partly filled 5f shell has several states in r²SCAN, and a calculation can end in one that is up to 0.1 eV per atom above the lowest, with another gap and another ranking of the magnetic orders.", "The ground state's moments on uranium are the spins alone, without the orbital moments that spin–orbit coupling brings. The real moments on uranium, and their order, may be quite different, or they may vanish.", "With moments on an open 5f shell, the gap in r²SCAN+rVV10 was typically one to two thirds of HSE06's in our tests, both without spin–orbit coupling, which may narrow them.", "r²SCAN+rVV10 can choose the wrong magnetic order, or give one to a crystal that really has none."], "caution": "The crystal's structure or ground state is in some doubt; see the notes after the results.", "values": {"mean_charges_e": {"Rb": 0.78, "U": 1.78, "Te": -1.03}, "charges_of_unlike_sites_e": {"Te1": -1.09, "Te2": -0.98}, "mean_basin_volumes_Å3": {"Rb": 31.0, "U": 22.5, "Te": 54.7}}, "structure": {"cell": {"a": 8.9, "b": 9.986, "c": 8.038, "beta": 109.46}, "sites": [["Rb", "2e", 0, 0.1096, 0.25], ["Rb", "2e", 0, 0.6064, 0.25], ["Rb", "2f", 0.5, 0.3891, 0.25], ["U", "2f", 0.5, 0.8806, 0.25], ["Te", "4g", 0.2789, 0.3235, 0.5411], ["Te", "4g", 0.3097, 0.1019, 0.002]], "relaxed_in": "r²SCAN+rVV10", "starting_structure": "a calculated one from the Alexandria database"}, "ground_state": {"method": "r²SCAN+rVV10", "program": "our DFT code", "energy_above_hull_meV_per_atom": 31, "magnetic_order": "antiferromagnetic"}, "notes_on_the_results": {"notes": ["The remaining notes are on the crystal's structure and ground state.", "The ground state's band edges weren't searched for again with spin–orbit coupling, so its gap with that may be too wide."]}, "run_times": {"this_property": ["Our DFT code, r²SCAN+rVV10 single point with Bader charges (32 atoms, 36 k-points, spin-polarised): 4.4 min on 16 vCPUs (Intel Xeon)."]}}